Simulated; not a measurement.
{"property": "core-level binding energies and their shifts (XPS)", "surface": "hydroxylated α-Al₂O₃(1-102), with 4.1 terminal OH and 4.1 bridging OH per nm²", "species": "What this step leaves on the surface.", "step": "First ligand exchange, on hydroxylated α-Al₂O₃(1-102), with 4.1 terminal OH and 4.1 bridging OH per nm²: HfCl₄ binds at O–H and loses Cl as HCl", "equation": "O–H* + HfCl₄ → O–HfCl₃* + HCl", "notation": "A star marks what is bound to the surface.", "molecules": ["HfCl₄, hafnium tetrachloride", "HCl, hydrogen chloride"], "structure_from": "r²SCAN+rVV10 in our DFT code relaxed it, after a search with a learned potential. In that functional the step's energy is -2.06 eV, where a negative one is downhill. That doesn't show that the step occurs, and the product may have lower forms.", "series": ["Core levels after a step on several surfaces: HfCl₄ binds at X–H and loses Cl as HCl, changing the surface", "Core levels after a step on hydroxylated α-Al₂O₃(1-102), with 4.1 terminal OH and 4.1 bridging OH per nm²: MCl₄ binds at O–H and loses Cl as HCl, changing the central atom M", "Core levels after a step on hydroxylated α-Al₂O₃(1-102), with 4.1 terminal OH and 4.1 bridging OH per nm²: HfL₄ binds at O–H and loses L as HL, changing the ligand L"], "slab": "The slab was cut from the bulk crystal, with 3 layers of five planes, of which the lowest is held. Water was split on it, at places that were sought with the learned potential PET-MAD and ranked in r²SCAN+rVV10. Its back has the same ending, which is held too. Here its cell has 100 O, 60 Al, 19 H, Hf and 3 Cl in all, on 1.22 nm², which makes 0.82 of the added species per nm². The clean face is metastable, as a rearranged form of a slab of 180 atoms lies about 0.3 eV lower in r²SCAN+rVV10.", "definition": "A binding energy is the energy that takes one electron out of that atom's core shell, with the other electrons relaxed and the nuclei held, as in the main line of an X-ray photoelectron spectrum (XPS). It counts from the clean face's vacuum level, with the substrate's own lines held where they are on the clean face, as spectra are aligned in practice. A measured spectrum counts from the sample's Fermi level, and so lies several eV lower, so it's the distances between the lines here, the substrate's included, that compare with one. A shift is this line less the other, so that a positive one is a higher binding energy. Its initial-state part is the change in the depth of the shell's Kohn–Sham level without a hole, and its final-state part is the rest, which is negative where the hole is better screened. Satellites, multiplets and vibrations are left out.", "method": "Plane-wave PAW DFT in VASP 6.6.1, in r²SCAN, HSE06 and PBEsol, all on that one structure, with a cutoff of 450 eV, real-space projectors, Gaussian smearing of 0.05 eV, the Γ point, and the Coulomb kernel cut off across the vacuum. The PAW files are O, Al_GW, H, Hf_sv_GW and Cl_GW. Each energy is the difference of two self-consistent total energies, with and without the hole (ΔSCF). The hole is spherical and has no spin, and the rest of the core is frozen. The runs have no spin. The electron leaves the slab. Our own classical correction turns the thin slab, with a hole in every cell, into a thick solid with one hole. It treats the hole as a charge in a layered dielectric (after Komsa and Pasquarello, Phys. Rev. Lett. 110, 095505, 2013), whose permittivity is the slab's own answer to a field in r²SCAN. With a hole the bands' fillings are held, with few or no empty bands, so VASP's warnings of too few bands and of their order are expected. The energy is minimised until a step gains under 3 meV, or for at most 16 steps (twice, if those still gain over 30), in PBEsol from the ground state's orbitals, and then in each other functional from the last one's. That aims at the state which grows out of the ground state, though where the hole pulls an empty level down, electrons can drift into it. Charges are Bader's, from critic2, and count the hole's own. They're only a rough guide to a shift, since a hole makes its atom's basin swell, and the border between two atoms of one element moves easily. So a species' gain of Bader electrons overstates what the hole draws from the slab, most of all where its atom is bonded to the surface. A bond here is a distance within about 0.4 Å of the sum of two covalent radii.", "scale": "The calculation gives only differences, so each functional is made to match one measured line of each element, which no shift depends on: Hf 4f7/2 at 14.2 eV from the Fermi level in hafnium (as given by the X-Ray Data Booklet), with HSE06 made to match r²SCAN on HfCl4 gas instead; Cl 2p3/2 at 207.39 eV in HCl gas (as given by Beach, 1985); O 1s at 539.9 eV in H2O gas (as given by Ozaki et al., 2016); Al 2p3/2 at 72.7 eV from the Fermi level in aluminium (as given by Preobrajenski et al., 2021), with HSE06 made to match r²SCAN on AlCl3 gas instead. ", "known_errors": "Our lab check was on OH, water and small molecules on oxides, half of them on TiO₂. r²SCAN missed 14 measured shifts between two lines of one element in one sample by 0.30 eV on average, or 11% of their mean size (HSE06 by 0.31 eV and PBEsol by 0.29 eV), and by 1.1 at most, and had the right sign in 14 of the 14 of 0.2 eV or more. It missed 4 distances between lines of unlike elements by 0.34 eV on average, or 0.16% (HSE06 by 0.26 eV and PBEsol by 0.53 eV), and by 0.5 at most. That met our own marks. It had no case like this one, with such a species on this sort of substrate, so these values' errors may be larger. A transition metal's own line in a compound is less sure: r²SCAN missed 6 measured shifts of Ti, Cr, Fe and Co between gases by 0.45 eV on average, or 18% (HSE06 by 0.30 eV). The scale of Hf and Al is set in a metallic crystal, and carries over to other materials less well. On such scales r²SCAN's binding energies of gases were off from measurements by -0.1 to +0.1 eV for Sn, -1.2 to -0.3 eV for Ti, -1.1 to -0.3 eV for Cr, +0.3 to +0.4 eV for Fe and +0.2 to +0.9 eV for Co (at most 0.3%), and no other element was tested. A distance between such a line and another element's has that error too, and shifts between like compounds should be surer. On the molecules by which we chose the PAW files, r²SCAN's shifts differed on average from those of all-electron PySCF, whose whole core relaxes, by 0.04 eV for Hf (2%; 3 molecules; 0.25 eV in the final-state part alone), 0.09 eV for Cl (3%; 7 molecules; 0.03 eV in the final-state part alone), 0.03 eV for O (2%; 8 molecules; 0.05 eV in the final-state part alone) and 0.15 eV for Al (6%; 6 molecules; 0.09 eV in the final-state part alone). In tests on a few insulators and semiconductors, a line moved by 0.03 eV on average and 0.16 at most with the holes twice as far apart, at the same coverage (21 holes, in PBEsol); by 0.03 eV on average and 0.10 at most with a thicker slab (9 holes, in PBEsol); by 0.01 eV on average and 0.08 at most with a finer k-mesh (15 holes, in PBEsol); by 0.03 eV on average and 0.13 at most with a cutoff of 600 eV and exact projectors (9 holes, in r²SCAN). Between our thin slabs of one compound, the distance of the substrate's own lines from each other varies by up to about 0.4 eV (0.7 in SrTiO₃). No shift of a surface species from a free molecule was checked against measurements, and such a one also has the error of the face's vacuum level. The lines are for this coverage, and include the field of the species in the other cells. In three PBEsol tests outside metals, a quarter of the coverage moved a line by 0.14 to 0.37 eV, or 14 to 27% of the species' change to the vacuum level. A line also depends on its structure: bonds 0.02 Å shorter moved one molecule's Hf 4f by 0.22 eV.", "substrate": {"about": "Its own lines are of a hole on one atom near the clean slab's middle, which is only 6 Å under its outermost atoms, moved by their initial-state shifts to the mean of that element's atoms there.", "binding_energy_eV": {"Al 2p3/2": {"r²SCAN": 78.97, "HSE06": 78.89, "PBEsol": 78.68}, "O 1s": {"r²SCAN": 535.82, "HSE06": 535.76, "PBEsol": 535.87}}, "electronic_permittivity_in_the_slab's_middle_in_r²SCAN": 3.1, "change_of_the_vacuum_level_from_the_clean_face's_in_r²SCAN_eV": 0.6}, "lines": [{"line": "Hf 4f7/2", "atom": "Hf1", "which_is": "Hf in Cl3Hf, bonded to 3 Cl, and to 3 O of the surface", "atoms_like_it_with_itself": 1, "bond_lengths_ang": {"Cl": [2.36, 2.5, 2.53], "surface O": [2.06, 2.11, 2.16]}, "height_over_the_clean_face's_outermost_heavy_atom_ang": 0.6, "binding_energy_eV": {"r²SCAN": 22.54, "HSE06": 22.58, "PBEsol": 22.06}, "shifts": [{"from": "free HfCl4's Hf bonded to 4 Cl", "eV": {"r²SCAN": -1.72, "HSE06": -1.69, "PBEsol": -1.83}, "initial-state_part_in_r²SCAN_eV": -0.77, "final-state_part_in_r²SCAN_eV": -0.95}], "in_r²SCAN": {"bader_charge_without_and_with_the_hole_e": [2.56, 2.61], "species'_gain_of_bader_electrons_with_the_hole": 0.46, "correction_for_the_hole's_images_already_included_eV": 3.04}}, {"line": "Cl 2p3/2", "atom": "Cl2", "which_is": "Cl in Cl3Hf, bonded to Hf, and to Al of the surface", "atoms_like_it_with_itself": 2, "bond_lengths_ang": {"Hf": [2.5], "surface Al": [2.39]}, "hydrogen_bonds": ["accepted from O, 2.49 Å from the H"], "height_over_the_clean_face's_outermost_heavy_atom_ang": 0.7, "binding_energy_eV": {"r²SCAN": 204.16, "HSE06": 204.16, "PBEsol": 204.13}, "shifts": [{"from": "free HfCl4's Cl bonded to Hf", "eV": {"r²SCAN": -1.97, "HSE06": -1.99, "PBEsol": -2.01}, "initial-state_part_in_r²SCAN_eV": -1.02, "final-state_part_in_r²SCAN_eV": -0.95}], "in_r²SCAN": {"bader_charge_without_and_with_the_hole_e": [-0.71, 0.01], "species'_gain_of_bader_electrons_with_the_hole": 0.19, "range_of_the_like_atoms'_initial-state_shifts_from_this_one_eV": [0.0, 0.1], "correction_for_the_hole's_images_already_included_eV": 3.01}}, {"line": "Cl 2p3/2", "atom": "Cl3", "which_is": "Cl in Cl3Hf, bonded to Hf", "atoms_like_it_with_itself": 1, "bond_lengths_ang": {"Hf": [2.36]}, "height_over_the_clean_face's_outermost_heavy_atom_ang": 2.9, "binding_energy_eV": {"r²SCAN": 203.77, "HSE06": 203.79, "PBEsol": 203.77}, "shifts": [{"from": "free HfCl4's Cl bonded to Hf", "eV": {"r²SCAN": -2.36, "HSE06": -2.36, "PBEsol": -2.37}, "initial-state_part_in_r²SCAN_eV": -1.49, "final-state_part_in_r²SCAN_eV": -0.87}], "in_r²SCAN": {"bader_charge_without_and_with_the_hole_e": [-0.64, 0.09], "species'_gain_of_bader_electrons_with_the_hole": 0.23, "correction_for_the_hole's_images_already_included_eV": 3.26}}, {"line": "O 1s", "atom": "O4", "which_is": "surface O bonded to H and Al, and to Hf of the species", "atoms_like_it_with_itself": 2, "bond_lengths_ang": {"H": [0.97], "Al": [1.86], "species Hf": [2.11]}, "height_over_the_clean_face's_outermost_heavy_atom_ang": 0.1, "binding_energy_eV": {"r²SCAN": 537.18, "HSE06": 537.17, "PBEsol": 537.1}, "shifts": [{"from": "the substrate's own line", "eV": {"r²SCAN": 1.35, "HSE06": 1.41, "PBEsol": 1.24}, "initial-state_part_in_r²SCAN_eV": 0.93, "final-state_part_in_r²SCAN_eV": 0.42}], "in_r²SCAN": {"bader_charge_without_and_with_the_hole_e": [-1.42, -0.89], "range_of_the_like_atoms'_initial-state_shifts_from_this_one_eV": [0.0, 0.23], "correction_for_the_hole's_images_already_included_eV": 2.96}}, {"line": "Al 2p3/2", "atom": "Al5", "which_is": "surface Al bonded to 5 O, and to Cl of the species", "atoms_like_it_with_itself": 2, "bond_lengths_ang": {"O": [1.77, 1.86, 1.93, 1.96, 1.99], "species Cl": [2.39]}, "height_over_the_clean_face's_outermost_heavy_atom_ang": -1.7, "binding_energy_eV": {"r²SCAN": 79.12, "HSE06": 79.07, "PBEsol": 78.82}, "shifts": [{"from": "the substrate's own line", "eV": {"r²SCAN": 0.15, "HSE06": 0.18, "PBEsol": 0.14}, "initial-state_part_in_r²SCAN_eV": 0.14, "final-state_part_in_r²SCAN_eV": 0.01}], "in_r²SCAN": {"bader_charge_without_and_with_the_hole_e": [2.5, 2.89], "range_of_the_like_atoms'_initial-state_shifts_from_this_one_eV": [0.0, 0.11], "correction_for_the_hole's_images_already_included_eV": 2.81}}, {"line": "O 1s", "atom": "O6", "which_is": "surface O bonded to 3 Al, and to Hf of the species", "atoms_like_it_with_itself": 1, "bond_lengths_ang": {"Al": [1.87, 1.93, 1.96], "species Hf": [2.06]}, "height_over_the_clean_face's_outermost_heavy_atom_ang": -1.3, "binding_energy_eV": {"r²SCAN": 535.97, "HSE06": 535.95, "PBEsol": 536.02}, "shifts": [{"from": "the substrate's own line", "eV": {"r²SCAN": 0.15, "HSE06": 0.19, "PBEsol": 0.15}, "initial-state_part_in_r²SCAN_eV": 0.33, "final-state_part_in_r²SCAN_eV": -0.18}], "in_r²SCAN": {"bader_charge_without_and_with_the_hole_e": [-1.55, -0.92], "correction_for_the_hole's_images_already_included_eV": 2.87}}], "agreement_of_the_functionals": {"shifts_whose_sign_they_agree_on": 6, "shifts_whose_sign_they_disagree_on": 0, "their_mean_span": "0.07 eV, or 6% of the shifts' mean size"}, "clean_face's_top_atoms'_binding_energies_in_r²SCAN_eV": ["O bonded to H and Al, 0.0 Å deep: 536.35", "Al bonded to 6 O, 1.5 Å deep: 79.19", "O bonded to H and 3 Al, 1.3 Å deep: 537.24", "Al bonded to 5 O, 1.8 Å deep: 79.44", "O bonded to 3 Al, 1.4 Å deep: 534.99", "O bonded to 4 Al, 2.3 Å deep: 535.87", "Al bonded to 6 O, 3.1 Å deep: 79.00", "O bonded to 4 Al, 3.5 Å deep: 535.55", "O bonded to 4 Al, 3.5 Å deep: 536.12"], "structure": {"about": "In Å, with z along the outward normal. The atoms with lines are numbered, and the rest of the species and the slab's nearest atoms follow.", "cell_ang": [[10.798, 0.0, 0.0], [0.674, 11.272, 0.0], [0.0, 0.0, 26.0]], "atoms": ["Hf1 0.00 0.00 0.00", "Cl2 1.76 1.77 0.09", "Cl3 -0.33 0.30 2.32", "O4 1.74 -1.11 -0.48", "Al5 1.38 1.99 -2.26", "O6 -0.05 0.73 -1.93", "Cl -0.71 -2.42 0.18", "H 1.68 -2.00 -0.10", "O 0.39 3.44 -2.00", "O 2.92 2.79 -2.93", "Al 2.32 -1.49 -2.20", "Al -1.89 0.76 -2.25", "O 0.59 1.88 -4.05", "Al 0.39 -0.02 -3.69", "O 2.20 0.28 -2.88", "O -1.90 0.97 -0.36", "Al -1.05 -2.55 -2.28", "H 3.82 3.19 0.14", "O -1.43 0.13 -4.07", "Al -0.46 3.38 -3.65", "O -2.03 -1.08 -2.03", "O 0.50 -1.72 -2.92", "H -2.61 0.71 0.23", "O 2.20 -3.34 -1.96", "Al 3.68 1.15 -3.63", "H -2.11 -4.43 -1.21", "O 4.18 -1.48 -1.88", "O -2.03 2.57 -2.87", "H -0.65 -5.28 0.23", "O -2.49 -3.77 -1.89", "H 4.57 -2.13 -1.21"]}, "run_times": ["the ground state of a slab in VASP, in PBEsol and then r²SCAN and then HSE06, with its answer to a field (183 atoms): 1,999 s on 16 vCPUs (Intel Xeon).", "a core hole of a slab in VASP, in PBEsol and then r²SCAN and then HSE06, 6 runs (183 atoms): 1,186 to 2,626 s each on 16 vCPUs (AMD EPYC)."]}